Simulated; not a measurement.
{"formula": "Cu2MnS3", "space_group": "C2/m", "property": "relaxed structure and formation energy", "method": {"name": "r²SCAN", "program": "dft", "known_error": "On magnetic metals in our tests, it missed measured formation enthalpies by 0.08 eV per atom and volumes by 2% on average. Its competing phases and elements may have used any of our builds. Put on one zero, their energies agreed within 0.13 meV per atom in nine of ten, but about one magnetic run in fifty ended in another state."}, "notes": ["A learned potential took the relaxation's first steps, and DFT finished it. No distortion of lower symmetry was looked for, except any that an order of spins or orbitals brings, so the crystal may be unstable against one.", "The hull is built from a list of measured and predicted phases of these elements, in the same method. Most of those were relaxed by a learned potential and then loosely by DFT, which in a few left the potential's cell as it was.", "In our tests the cohesive energies of 22 transition metals missed by 0.4 eV per atom on average, and a compound carries its elements' errors in proportion.", "The states at the Fermi level are averaged over about 0.1 eV.", "A label such as Cu1 counts that element's sites, in the structure's order.", "The formation energy is relative to fcc Cu, antiferromagnetic δ-Mn (lower in r²SCAN than its usual form) and orthorhombic S₈.", "Without a U, r²SCAN can turn an insulating sulfide or selenide with moments into a metal, as r²SCAN did GaV₄S₈ in our tests, though most such metals had no gap in HSE06 either.", "r²SCAN can give a metal moments that are too large, or that the real one lacks, and can choose the wrong order."], "values": {"formation_energy_eV_per_atom": -0.501, "energy_above_hull_meV_per_atom": 70, "cohesive_energy_eV_per_atom": 3.81, "band_gap_eV": 0.0, "states_at_fermi_level_per_eV_per_atom": 0.41, "unenhanced_sommerfeld_coefficient_mJ_per_K2_per_mol_of_atoms": 0.97, "density_g_per_cm3": 4.51, "volume_Å3_per_atom": 17.07, "magnetic_order": "ferromagnetic", "kind_of_order_is_decided_in_this_method": true, "net_moment_μB_per_formula_unit": 3.02, "dimensions_of_bonding": 3, "is_polar": false, "nearest_neighbours_Å": {"Cu–S": 2.24, "Mn–S": 2.35}, "neighbours": {"Cu1": "4 S (2 at 2.24, 1 at 2.27 and 1 at 2.34 Å), 1 Cu at 2.56 Å and 2 Mn at 2.97 Å [CuS₄ tetrahedron, angles 103 to 114°]", "Cu2": "4 S (1 at 2.25, 1 at 2.29 and 2 at 2.39 Å), 2 Cu at 2.50 Å and 1 Mn at 2.67 Å [CuS₄ tetrahedron, angles 99 to 123°]", "Mn": "6 S at 2.35 to 2.72 Å and 3 Cu (1 at 2.67 and 2 at 2.97 Å) [MnS₆ octahedron, uneven bonds, angles 79 to 101°]", "S1": "2 Cu at 2.27 and 2.34 Å and 2 Mn at 2.38 Å", "S2": "3 Cu (1 at 2.29 and 2 at 2.39 Å) and 3 Mn (1 at 2.45 and 2 at 2.72 Å)", "S3": "3 Cu (2 at 2.24 and 1 at 2.25 Å) and 1 Mn at 2.35 Å"}, "shortest_distances_of_other_pairs_Å": {"Mn–Mn": 3.67}, "lowest_mixture_of_other_formulas": [{"formula": "CuMn2S4", "space_group": "Fd-3m", "share_of_atoms": 0.583, "formation_energy_eV_per_atom": -0.788, "structure_is_by_analogy": true}, {"formula": "Cu3S2", "space_group": "P-42_1m", "share_of_atoms": 0.417, "formation_energy_eV_per_atom": -0.267, "structure_is_by_analogy": true}], "energy_above_that_mixture_meV_per_atom": 70}, "structure": {"cell": {"a": 17.867, "b": 3.674, "c": 6.246, "beta": 92.62}, "sites": [["Cu", "4i", 0.0356, 0, 0.1824], ["Cu", "4i", 0.2925, 0, 0.5671], ["Mn", "4i", 0.3479, 0, 0.9716], ["S", "4i", 0.0914, 0, 0.8511], ["S", "4i", 0.2456, 0, 0.2199], ["S", "4i", 0.4161, 0, 0.658]], "relaxed_in": "r²SCAN", "before_relaxation": {"source": "a calculated one from the Alexandria database", "space_group": "C2/m", "cell": {"a": 17.719, "b": 3.616, "c": 6.319, "beta": 92.07}, "sites": [["Cu", "4i", 0.0333, 0, 0.1823], ["Cu", "4i", 0.2964, 0, 0.5454], ["Mn", "4i", 0.3466, 0, 0.9523], ["S", "4i", 0.0962, 0, 0.8627], ["S", "4i", 0.243, 0, 0.2101], ["S", "4i", 0.4184, 0, 0.6512]]}}, "notes_on_the_results": {"notes": ["Through its 4 S, Cu1 shares edges with 1 Cu and 2 Mn, and corners with 4 Cu (Cu–S–Cu 110 to 118°) and 2 Mn. Through its 4 S, Cu2 shares a face with 1 Mn, edges with 2 Cu, and corners with 4 Cu (Cu–S–Cu 101 to 118°) and 7 Mn. Through its 6 S, Mn shares a face with 1 Cu, edges with 2 Cu and 4 Mn, and corners with 9 Cu.", "Another structure of this formula, one from Alexandria in space group Fdd2, lies 54 meV per atom below the crystal. That structure has a formation energy of −0.555 eV per atom and 18.2 Å³ per atom, and is listed with 24 atoms in its primitive cell. On its own mesh of k-points, that structure's gap is zero in r²SCAN (a full calculation may find another magnetic order, and a gap that differs by about 1 eV)."]}, "run_times": {"relaxation_and_ground_state": ["The learned potential PET-OMat, first guess at the structure, which DFT may not use (12 atoms): 5 s on 4 vCPUs (AMD EPYC).", "r²SCAN single point (12 atoms, 60 k-points, spin-polarised): 28 s on 4 vCPUs (Intel Xeon).", "r²SCAN single point, 18 runs (spin-polarised): from 7 s (24 atoms, 80 k-points, light settings) to 2.7 min (48 atoms, 150 k-points) on 16 vCPUs, summing to 11 min.", "r²SCAN relaxation, 3 runs (spin-polarised): from 48 s (24 atoms, 120 k-points, 6 steps) to 4.2 min (48 atoms, 150 k-points, 4 steps) on 16 vCPUs (Intel Xeon), summing to 5.9 min.", "r²SCAN single point with band energies, 3 runs (12 atoms, 600 k-points, spin-polarised): from 24 s (bands at 294 k-points) to 58 s (bands at 11 k-points) on 16 vCPUs, summing to 2.0 min.", "Together these used 5.2 vCPU-hours."]}}